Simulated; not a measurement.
{"formula": "CaNiSn", "space_group": "Pnma", "property": "plasma frequency and Fermi velocity", "method": {"name": "r²SCAN", "program": "The DFT code and BoltzTraP2 26.3.1", "known_error": "In our tests on 28 metals, its plasma frequencies missed the measured ones by 13% in the median and were mostly too high, most of all in the magnets Fe and FeSn, at 1.7 and 2.6 times the measured."}, "notes": ["BoltzTraP2 interpolated the bands from 980 irreducible k-points. The sums over the Fermi surface are at 300 K, without spin–orbit coupling. The plasma frequency is Drude's, unscreened. All electrons are taken to have one mean free path λ, which isn't calculated. Correlations that make electrons heavier are left out."], "values": {"plasma_frequency_eV": 3.69, "rms_fermi_velocity_1e5_m_per_s": 4.47, "resistivity_times_mean_free_path_1e-16_ohm_m2": 17.4, "lowest_plasma_frequency_eV": 3.13, "highest_plasma_frequency_eV": 4.17, "resistivity_times_mean_free_path_along_best_axis_1e-16_ohm_m2": 14.3, "resistivity_times_mean_free_path_along_worst_axis_1e-16_ohm_m2": 23.4}, "structure": {"cell": {"a": 7.351, "b": 4.52, "c": 7.513}, "sites": [["Ca", "4c", 0.0176, 0.25, 0.1879], ["Ni", "4c", 0.3133, 0.25, 0.9077], ["Sn", "4c", 0.1769, 0.25, 0.5856]], "relaxed_in": "r²SCAN", "starting_structure": "a calculated one from the Open Quantum Materials Database"}, "ground_state": {"method": "r²SCAN", "program": "dft", "energy_above_hull_meV_per_atom": 4, "magnetic_order": "none"}, "notes_on_the_results": {"notes": ["The plasma frequency is 4.17 eV along b, 3.71 along c and 3.13 along a, with a root mean square of 3.69. On their own k-mesh, these sums have 0.54 states per eV and atom at the Fermi level.", "The resistivity times λ is 14.3 × 10⁻¹⁶ Ω m² along b, 16.7 along c and 23.4 along a, with a harmonic mean of 17.4."]}, "run_times": {"this_property": ["r²SCAN single point with band energies, 7 runs (12 atoms, 180 k-points): from 15 s (bands at 63 k-points) to 42 s (bands at 980 k-points) on 16 vCPUs (AMD EPYC), summing to 3.0 min.", "BoltzTraP2, band interpolation and Boltzmann transport, 4 runs (12 atoms, 9 bands): from 3 s (63 irreducible k-points) to 8 s (980 irreducible k-points) on 4 vCPUs (Intel Xeon), summing to 20 s.", "Together these used 50 vCPU-minutes."]}}